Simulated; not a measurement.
{"formula": "Y2PdSn", "space_group": "P2_1/m", "property": "Mössbauer parameters", "of": {"nucleus": "119Sn"}, "method": {"name": "r²SCAN", "program": "dft", "known_error": "In our tests its isomer shifts missed 27 measured ones by 0.12 mm/s on average, and its splittings were typically a quarter off, and too large for tin(II)."}, "notes": ["The parameters are for atoms at rest. Velocities are for the γ ray of 23.87 keV. The splitting has the sign of eQVzz, for the excited level's tabulated quadrupole moment Q of −132 mb (Stone, IAEA, INDC(NDS)-0833, 2021).", "The isomer shift is against CaSnO₃ or SnO₂, from the density at the nucleus by a straight line that is fitted to the measured shifts of 27 sites. How well it ranks similar crystals hasn't been tested.", "Spin–orbit coupling is left out, which can move the gradients at and beside Sn. In our tests it moved some heavy elements' by next to nothing, and Bi's in Bi₂Se₃ by over half."], "structure": {"cell": {"a": 6.085, "b": 4.408, "c": 8.06, "beta": 110.65}, "sites": [["Y", "2e", 0.2101, 0.25, 0.4455], ["Y", "2e", 0.2268, 0.25, 0.9084], ["Pd", "2e", 0.6565, 0.25, 0.2931], ["Sn", "2e", 0.6749, 0.25, 0.7926]], "relaxed_in": "r²SCAN", "starting_structure": "a calculated one from the Alexandria database"}, "values": {"sites": {"Sn": {"isomer_shift_mm_per_s": 1.8, "quadrupole_splitting_mm_per_s": 0.33, "Vzz_1e21_V_per_m2": -4.02, "asymmetry": 0.16, "Vzz_axis": "towards a neighbouring Y"}}}, "ground_state": {"method": "r²SCAN", "program": "dft", "energy_above_hull_meV_per_atom": 17, "magnetic_order": "none"}, "notes_on_the_results": {"notes": ["By Löwdin's projections, Sn's valence shell holds 1.38 s and 3.43 p electrons, of which the p orbital along the axis of Vzz holds 1.17 electrons, and the two across it 1.13 each on average. These counts move charge from anions to cations, so they compare only between sites with like neighbours, and to about 0.03 electron. In our tests an imbalance of under 0.2 electron followed the gradient poorly. In a few test crystals an s electron was worth about +3.6 mm/s of shift, and a p electron −0.4."]}, "run_times": {"this_property": ["r²SCAN single point with electric field gradients, 2 runs (8 atoms): 21 s (960 k-points) and 33 s (1,980 k-points) on 16 vCPUs (AMD EPYC).", "r²SCAN single point (8 atoms, 432 k-points): 14 s on 16 vCPUs (AMD EPYC).", "Together these used 18 vCPU-minutes."]}}